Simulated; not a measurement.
{"formula": "BaLaMg2Ru", "space_group": "P4/mmm", "property": "electric field gradients and quadrupole couplings", "method": {"name": "r²SCAN", "program": "dft", "known_error": "In our tests on 74 crystals, 83 quadrupole couplings of various elements lay typically 10% from the measured ones, and within 25% four times in five, though small ones can be far off."}, "notes": ["The gradients are for atoms at rest. Vzz is the tensor's principal value of largest size. A coupling is the size of eQVzz/h, for the isotope's tabulated quadrupole moment Q (Stone, IAEA, INDC(NDS)-0833, 2021)."], "caution": "Some of these results are doubtful; see the notes after them.", "values": {"sites": {"Ba": {"Vzz_1e21_V_per_m2": -3.09, "asymmetry": 0.0, "isotope": "137Ba", "quadrupole_coupling_size_MHz": 17.6, "highest_NQR_line_MHz": 8.81}, "La": {"Vzz_1e21_V_per_m2": 17.0, "asymmetry": 0.0, "Vzz_axis": "along c (towards a neighbouring Ru)", "isotope": "139La", "quadrupole_coupling_size_MHz": 84.6, "highest_NQR_line_MHz": 18.1}, "Mg": {"Vzz_1e21_V_per_m2": -3.11, "asymmetry": 0.18, "isotope": "25Mg", "quadrupole_coupling_size_MHz": 15.0, "highest_NQR_line_MHz": 4.47}, "Ru": {"Vzz_1e21_V_per_m2": 17.3, "asymmetry": 0.0, "isotope": "101Ru", "quadrupole_coupling_size_MHz": 192, "highest_NQR_line_MHz": 57.7}}}, "structure": {"cell": {"a": 5.432, "c": 5.106}, "sites": [["Ba", "1a", 0, 0, 0], ["La", "1c", 0.5, 0.5, 0], ["Mg", "2e", 0, 0.5, 0.5], ["Ru", "1d", 0.5, 0.5, 0.5]], "relaxed_in": "r²SCAN", "starting_structure": "a calculated one from the Alexandria database"}, "ground_state": {"method": "r²SCAN", "program": "dft", "energy_above_hull_meV_per_atom": 30, "magnetic_order": "none"}, "notes_on_the_results": {"notes": ["At Ba, Mg and Ru, a coarser mesh of k-points may change the gradient by up to a quarter, or by 0.04 × 10²¹ V/m² where it is small."]}, "run_times": {"this_property": ["r²SCAN single point with electric field gradients, 2 runs (5 atoms): 20 s (1,296 k-points) and 32 s (2,592 k-points) on 4 vCPUs (AMD EPYC)."]}}